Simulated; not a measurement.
{"formula": "Ag3PuI2F6", "space_group": "C2/m", "property": "relaxed structure and formation energy", "method": {"name": "r²SCAN+U (U = 1 eV on Pu)", "program": "dft", "known_error": "On 18 oxides and halides of Np and Pu in our tests, each left out of the fit of its elements' energies, it missed measured formation enthalpies by 0.04 eV per atom on average, but, partly against estimated enthalpies, it put some halides 0.05 to 0.27 too low."}, "notes": ["DFT took every step of the relaxation. No distortion of lower symmetry was looked for, except any that an order of spins or orbitals brings, so the crystal may be unstable against one.", "The values with spin–orbit coupling rest on a further run, with no atom moved and the spins started along c. All the others leave it out.", "The hull is built from a list of measured and predicted phases of these elements, in the same method. Most of those were relaxed by a learned potential and then loosely by DFT, which in a few left the potential's cell as it was.", "The energies of the metals with a U, and of O₂, F₂ and Cl₂, each have a shift that is fitted to measured formation enthalpies.", "The density takes Pu's mass number as 244.", "A label such as Ag1 counts that element's sites, in the structure's order.", "The formation energy is relative to fcc Ag, Pu's fitted energy, solid I₂ and F₂'s fitted energy.", "Our list of phases has no other structure of this formula, so none was compared.", "The moments on plutonium are the spins alone, without the orbital moment, which opposes the spin and is usually as large or larger. The real moments on plutonium, and their order, may be quite different, or they may vanish.", "Plutonium has no stable isotope, so this crystal is radioactive.", "Its two gaps alone don't show whether spin–orbit coupling has inverted the bands.", "The formation energy isn't corrected for spin–orbit coupling.", "In our tests on NpO₂ and PuO₂, the gap in r²SCAN+U was 0.9 to 1.4 eV too narrow (against the measured gaps in McCleskey et al., J. Appl. Phys. 113, 013515, 2013).", "r²SCAN+U can choose the wrong magnetic order, or give one to a crystal that really has none."], "caution": "Some of these results are doubtful; see the notes after them.", "values": {"formation_energy_eV_per_atom": -1.985, "energy_above_hull_meV_per_atom": 114, "band_gap_eV": 0.07, "gap_is_direct": true, "least_direct_gap_eV": 0.07, "density_g_per_cm3": 5.9, "volume_Å3_per_atom": 21.95, "magnetic_order": "ferromagnetic", "kind_of_order_is_decided_in_this_method": false, "net_moment_μB_per_formula_unit": 3.0, "band_gap_with_spin_orbit_eV": 0.15, "dimensions_of_bonding": 3, "is_polar": false, "nearest_neighbours_Å": {"Pu–F": 2.08, "Ag–F": 2.61, "Ag–I": 2.71}, "neighbours": {"Ag1": "4 F at 2.61 Å and 2 I at 2.78 Å", "Ag2": "2 I at 2.71 Å and 2 F at 2.74 Å [AgI₂F₂, flat, with angles of 90 and 180°; 2 more F at 3.18 Å]", "Pu": "6 F at 2.08 Å [PuF₆ octahedron]", "I": "3 Ag (2 at 2.71 and 1 at 2.78 Å)", "F1": "1 Pu at 2.08 Å and 2 Ag at 2.74 Å", "F2": "1 Pu at 2.08 Å and 1 Ag at 2.61 Å"}, "shortest_distances_of_other_pairs_Å": {"Ag–Ag": 3.65}, "lowest_mixture_of_other_formulas": [{"formula": "Ag2PuF6", "space_group": "P-62m", "share_of_atoms": 0.438, "formation_energy_eV_per_atom": -2.712, "structure_is_from": "our own calculations"}, {"formula": "AgI", "space_group": "P6_3mc", "share_of_atoms": 0.306, "formation_energy_eV_per_atom": -0.311, "structure_is_from": "the Materials Project"}, {"formula": "PuF4", "space_group": "C2/c", "share_of_atoms": 0.174, "formation_energy_eV_per_atom": -3.89, "structure_is_from": "the Materials Project"}, {"formula": "IF5", "space_group": "C2/c", "share_of_atoms": 0.083, "formation_energy_eV_per_atom": -1.703, "structure_is_from": "the Materials Project"}], "energy_above_that_mixture_meV_per_atom": 114}, "structure": {"cell": {"a": 14.567, "b": 7.293, "c": 4.961, "beta": 91.9}, "sites": [["Ag", "2a", 0, 0, 0], ["Ag", "4f", 0.25, 0.25, 0.5], ["Pu", "2d", 0, 0.5, 0.5], ["I", "4i", 0.1864, 0, 0.1368], ["F", "4i", 0.3759, 0, 0.6941], ["F", "8j", 0.0527, 0.2935, 0.7483]], "relaxed_in": "r²SCAN+U (U = 1 eV on Pu)", "before_relaxation": {"source": "a calculated one from the Alexandria database", "space_group": "C2/m", "cell": {"a": 14.918, "b": 7.42, "c": 5.15, "beta": 95.81}, "sites": [["Ag", "2a", 0, 0, 0], ["Ag", "4f", 0.25, 0.25, 0.5], ["Pu", "2d", 0, 0.5, 0.5], ["I", "4i", 0.1852, 0, 0.1443], ["F", "4i", 0.3777, 0, 0.669], ["F", "8j", 0.0523, 0.2966, 0.7501]]}}, "notes_on_the_results": {"notes": ["Another state ties with parallel spins, which are shown by convention.", "The lowest orders that were compared lie within 1 meV per magnetic atom of each other, so in this method the crystal would order only below about 10 K, if at all, unless other pairs of spins couple more strongly.", "Through its 2 I and 4 F, Ag1 shares corners with 4 Ag (Ag–I–Ag 118°) and 4 Pu. Through its 2 I and 2 F, Ag2 shares edges with 2 Ag, and corners with 2 Ag (Ag–I–Ag 118°) and 2 Pu. Through its 6 F, Pu shares corners with 8 Ag.", "Started from a learned potential's guess instead, DFT relaxes the crystal into another form, which isn't clearly lower.", "The magnetic order is undecided, since the lowest states are too close to rank with confidence.", "Occupations of the f shells' natural orbitals, out of 1 for each spin, with U = 1 eV on Pu: Pu, majority 0.98 × 3, 0.31, 0.28, 0.27, 0.01 and minority 0.18 × 2, 0.17, 0.07, 0.06 × 2, 0.00. These 5f orbitals are found without spin–orbit coupling, which would mix them, so the real states are combinations of them.", "The electrons with a U may settle in several states, and this is the lowest that a search found in this cell.", "The band gap is direct, at the zone-boundary point k = (1, 0, −0.5). Both edges of the gap belong to the majority spin. The conduction bands are as low at the zone-boundary point k = (0, 0, 0.5), to within 0.01 eV. Here k is in the reciprocal axes of the conventional cell."]}, "run_times": {"relaxation_and_ground_state": ["The learned potential PET-OMat, first guess at the structure, which DFT may not use (12 atoms): 9 s on 4 vCPUs (Intel Xeon).", "r²SCAN+U single point, 19 runs: from 31 s (12 atoms, 36 k-points, light settings) to 3.1 min (12 atoms, 32 k-points, spin-polarised) on 4 vCPUs (Intel Xeon), summing to 23 min.", "r²SCAN+U single point, 20 runs (spin-polarised): from 16 s (12 atoms, 64 k-points, light settings) to 90 s (24 atoms, 60 k-points) on 16 vCPUs, summing to 16 min.", "r²SCAN+U search for the lowest filling of the orbitals, 4 runs (9 k-points, spin-polarised, light settings): from 23 s to 2.2 min (both of those: 12 atoms) on 4 vCPUs (Intel Xeon), summing to 5.4 min.", "r²SCAN+U relaxation, 7 runs (spin-polarised): from 52 s (12 atoms, 60 k-points, 2 steps) to 11 min (24 atoms, 192 k-points, 2 steps) on 16 vCPUs (Intel Xeon), summing to 27 min.", "r²SCAN+U single point with band energies, 4 runs (12 atoms, spin-polarised): from 49 s (120 k-points, bands at 9 k-points) to 3.3 min (384 k-points, bands at 257 k-points) on 16 vCPUs (Intel Xeon), summing to 8.7 min.", "r²SCAN+U+SOC single point with band energies, 2 runs (12 atoms, 120 k-points): 4.8 min (bands at 9 k-points) and 10 min (with a search for the band edges over many further k-points) on 16 vCPUs (Intel Xeon).", "Together these used 20 vCPU-hours."]}}